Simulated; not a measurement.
{"formula": "PdC10N2H10Cl4", "space_group": "C2/m", "property": "effective masses", "method": {"name": "r²SCAN+rVV10 without spin–orbit coupling or phonons, as the bare bands' conductivity masses, averaged over each edge's carriers at 300 K", "program": "The DFT code and BoltzTraP2 26.3.1"}, "notes": ["A carrier's mass is the harmonic mean over directions.", "The distance to the next band is the least at one k-point, among the states within 0.1 eV of the edge.", "Values are capped at 50 mₑ. A heavier mass is only rough, and the interpolation's noise can make it far too light.", "Coordinates of k are in the reciprocal axes of the conventional cell."], "caution": "Some of these results are doubtful; see the notes after them.", "values": {"electron_mass_mₑ": 3.4, "electron_masses_by_direction_mₑ": {"at 9° from c": 1.9, "along b": 5.0, "at 9° from the normal to the bc plane": 6.3}, "electron_density_of_states_mass_mₑ": 5.2, "effective_density_of_conduction_states_at_300_K_per_cm3": 3e+20, "conduction_bottom_at": "near k = (0.38, 0.02, −0.51)", "distance_to_the_next_conduction_band_eV": 0.68, "hole_mass_mₑ": 18, "hole_masses_by_direction_mₑ": {"at 5° from c": 7.5, "at 5° from the normal to the bc plane": "over 50", "along b": "over 50"}, "hole_density_of_states_mass_mₑ": 22, "effective_density_of_valence_states_at_300_K_per_cm3": 2.6e+21, "valence_top_at": "near k = (0.38, 0.02, −0.51)", "distance_to_the_next_valence_band_eV": 0.0}, "structure": {"cell": {"a": 10.042, "b": 11.738, "c": 6.743, "beta": 130.19}, "sites": [["N", "4i", 0.2841, 0, 0.8389], ["H", "4i", 0.2175, 0, 0.6418], ["H", "8j", 0.0541, 0.3156, 0.6834], ["H", "8j", 0.2088, 0.3243, 0.1544], ["Pd", "2a", 0, 0, 0], ["C", "4i", 0.4553, 0, 0.3604], ["C", "8j", 0.0884, 0.3979, 0.7764], ["C", "8j", 0.1746, 0.3999, 0.0382], ["Cl", "8j", 0.1105, 0.1393, 0.3133]], "relaxed_in": "r²SCAN+rVV10", "starting_structure": "a measured one from the Crystallography Open Database"}, "ground_state": {"method": "r²SCAN+rVV10", "program": "dft", "energy_above_hull_meV_per_atom": 180, "magnetic_order": "none"}, "notes_on_the_results": {"notes": ["Holes, whose edge lies at a point near k = (0.38, 0.02, −0.51): 7.45 mₑ at 5° from c, 53 at 5° from the normal to the bc plane and 65 along b, with a harmonic mean of 17.8. Their density-of-states mass, with all bands and valleys, is 21.9 mₑ. At the edge's own wavevector, the next band lies 0.09 eV lower. Among the states within 0.1 eV of the edge, that vertical distance falls to zero.", "HSE06 puts the conduction bottom near k = (0.28, 0, −0.46), so the electrons' masses may differ from these.", "HSE06 puts the valence top at zone-boundary point k = (0, 1, 0), so the holes' masses may differ from these.", "The gap of these bands, 1.37 eV, is well under HSE06's with spin–orbit coupling, 2.42, so their edges may be other states than the real ones, or have other shapes.", "A check of the slopes at some points suggests that the interpolation makes the holes about 9% too heavy.", "The remaining notes are on the crystal's structure and ground state.", "In our tests on crystals of molecules, so narrow a gap in r²SCAN+rVV10 was typically 25 to 40% narrower than HSE06's."], "on_the_method": {"known_error": "We have no test on crystals of molecules or on bands as narrow as its electrons' and holes', whose masses depend strongly on the functional, and whose real carriers often hop as small polarons."}}, "run_times": {"this_property": ["r²SCAN+rVV10 single point with band energies, 4 runs (27 atoms, 36 k-points): from 6 s (bands at 56 k-points) to 14 s (bands at 320 k-points) on 16 vCPUs, summing to 39 s.", "r²SCAN+rVV10 single point with band energies (27 atoms, 36 k-points, bands at 2 k-points): 5 s on 4 vCPUs (AMD EPYC).", "BoltzTraP2, band interpolation and Boltzmann transport (27 atoms, 5 bands, 288 irreducible k-points): 4 s on 4 vCPUs (Intel Xeon).", "Together these used 11 vCPU-minutes."]}}